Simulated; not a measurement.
{"formula": "C18H13Br", "space_group": "P-1", "property": "electric field gradients and quadrupole couplings", "method": {"name": "r²SCAN+rVV10", "program": "dft", "known_error": "In our tests on 74 crystals, 83 quadrupole couplings of various elements lay typically 10% from the measured ones, and within 25% four times in five, though small ones can be far off."}, "notes": ["The gradients are for atoms at rest. Vzz is the tensor's principal value of largest size. A coupling is the size of eQVzz/h, for the isotope's tabulated quadrupole moment Q (Stone, IAEA, INDC(NDS)-0833, 2021). A site's number counts its element's sites in the structure's order.", "Our tests had no ²H. Where water or a CH₃, NH₃ or NH₄ group turns, a measured coupling is an average, and can be far smaller.", "The remaining notes are on the crystal's structure and ground state.", "In a crystal of molecules, the gap in r²SCAN+rVV10 was typically 35 to 45% narrower than by G₀W₀ in our tests."], "values": {"sites": {"C1": {"Vzz_1e21_V_per_m2": 3.05, "asymmetry": 0.12}, "C2": {"Vzz_1e21_V_per_m2": 2.78, "asymmetry": 0.16}, "C3": {"Vzz_1e21_V_per_m2": 3.09, "asymmetry": 0.07}, "C4": {"Vzz_1e21_V_per_m2": 2.55, "asymmetry": 0.45}, "C5": {"Vzz_1e21_V_per_m2": 2.81, "asymmetry": 0.15}, "C6": {"Vzz_1e21_V_per_m2": 3.0, "asymmetry": 0.15}, "C7": {"Vzz_1e21_V_per_m2": 2.36, "asymmetry": 0.09}, "C8": {"Vzz_1e21_V_per_m2": 2.99, "asymmetry": 0.15}, "C9": {"Vzz_1e21_V_per_m2": 2.46, "asymmetry": 0.26}, "C10": {"Vzz_1e21_V_per_m2": -3.54, "asymmetry": 0.65}, "C11": {"Vzz_1e21_V_per_m2": 2.7, "asymmetry": 0.2}, "C12": {"Vzz_1e21_V_per_m2": 2.33, "asymmetry": 0.31}, "C13": {"Vzz_1e21_V_per_m2": 2.59, "asymmetry": 0.2}, "C14": {"Vzz_1e21_V_per_m2": 2.58, "asymmetry": 0.41}, "C15": {"Vzz_1e21_V_per_m2": 2.84, "asymmetry": 0.05}, "C16": {"Vzz_1e21_V_per_m2": 2.9, "asymmetry": 0.16}, "C17": {"Vzz_1e21_V_per_m2": 2.76, "asymmetry": 0.17}, "C18": {"Vzz_1e21_V_per_m2": 3.05, "asymmetry": 0.11}, "H1": {"Vzz_1e21_V_per_m2": 2.86, "asymmetry": 0.07, "isotope": "2H", "quadrupole_coupling_size_MHz": 0.197, "highest_NQR_line_MHz": 0.151}, "H2": {"Vzz_1e21_V_per_m2": 2.88, "asymmetry": 0.05, "isotope": "2H", "quadrupole_coupling_size_MHz": 0.199, "highest_NQR_line_MHz": 0.152}, "H3": {"Vzz_1e21_V_per_m2": 2.89, "asymmetry": 0.05, "isotope": "2H", "quadrupole_coupling_size_MHz": 0.2, "highest_NQR_line_MHz": 0.153}, "H4": {"Vzz_1e21_V_per_m2": 2.85, "asymmetry": 0.07, "isotope": "2H", "quadrupole_coupling_size_MHz": 0.197, "highest_NQR_line_MHz": 0.151}, "H5": {"Vzz_1e21_V_per_m2": 2.89, "asymmetry": 0.05, "isotope": "2H", "quadrupole_coupling_size_MHz": 0.2, "highest_NQR_line_MHz": 0.152}, "H6": {"Vzz_1e21_V_per_m2": 2.91, "asymmetry": 0.08, "isotope": "2H", "quadrupole_coupling_size_MHz": 0.201, "highest_NQR_line_MHz": 0.154}, "H7": {"Vzz_1e21_V_per_m2": 2.87, "asymmetry": 0.06, "isotope": "2H", "quadrupole_coupling_size_MHz": 0.198, "highest_NQR_line_MHz": 0.152}, "H8": {"Vzz_1e21_V_per_m2": 2.89, "asymmetry": 0.07, "isotope": "2H", "quadrupole_coupling_size_MHz": 0.2, "highest_NQR_line_MHz": 0.153}, "H9": {"Vzz_1e21_V_per_m2": 2.84, "asymmetry": 0.07, "isotope": "2H", "quadrupole_coupling_size_MHz": 0.196, "highest_NQR_line_MHz": 0.15}, "H10": {"Vzz_1e21_V_per_m2": 2.93, "asymmetry": 0.05, "isotope": "2H", "quadrupole_coupling_size_MHz": 0.203, "highest_NQR_line_MHz": 0.155}, "H11": {"Vzz_1e21_V_per_m2": 2.86, "asymmetry": 0.07, "isotope": "2H", "quadrupole_coupling_size_MHz": 0.197, "highest_NQR_line_MHz": 0.151}, "H12": {"Vzz_1e21_V_per_m2": 2.87, "asymmetry": 0.06, "isotope": "2H", "quadrupole_coupling_size_MHz": 0.198, "highest_NQR_line_MHz": 0.152}, "H13": {"Vzz_1e21_V_per_m2": 2.86, "asymmetry": 0.06, "isotope": "2H", "quadrupole_coupling_size_MHz": 0.198, "highest_NQR_line_MHz": 0.151}, "Br": {"Vzz_1e21_V_per_m2": 73.8, "asymmetry": 0.07, "Vzz_axis": "towards a neighbouring C", "isotope": "79Br", "quadrupole_coupling_size_MHz": 551, "highest_NQR_line_MHz": 276}}}, "structure": {"cell": {"a": 6.967, "b": 9.59, "c": 10.211, "alpha": 83.56, "beta": 80.14, "gamma": 77.77}, "sites": [["C", "2i", 0.0101, 0.1771, 0.4424], ["C", "2i", 0.0501, 0.8361, 0.6779], ["C", "2i", 0.0756, 0.7049, 0.4851], ["C", "2i", 0.1953, 0.7295, 0.7286], ["C", "2i", 0.2134, 0.1135, 0.8608], ["C", "2i", 0.2238, 0.6005, 0.5328], ["C", "2i", 0.2275, 0.6071, 0.9502], ["C", "2i", 0.2427, 0.2353, 0.7789], ["C", "2i", 0.2418, 0.7303, 0.8646], ["C", "2i", 0.258, 0.6023, 0.0811], ["C", "2i", 0.2824, 0.6124, 0.6538], ["C", "2i", 0.2898, 0.8484, 0.9132], ["C", "2i", 0.3022, 0.718, 0.1313], ["C", "2i", 0.3202, 0.9786, 0.8265], ["C", "2i", 0.3181, 0.84, 0.0463], ["C", "2i", 0.3828, 0.2244, 0.664], ["C", "2i", 0.4616, 0.9688, 0.711], ["C", "2i", 0.4945, 0.0913, 0.6314], ["H", "2i", 0.0198, 0.0726, 0.2651], ["H", "2i", 0.026, 0.6942, 0.3924], ["H", "2i", 0.1254, 0.0955, 0.4798], ["H", "2i", 0.1042, 0.1224, 0.9505], ["H", "2i", 0.1549, 0.339, 0.8042], ["H", "2i", 0.1877, 0.5167, 0.9143], ["H", "2i", 0.291, 0.509, 0.4757], ["H", "2i", 0.3247, 0.7143, 0.2339], ["H", "2i", 0.3577, 0.93, 0.0837], ["H", "2i", 0.407, 0.3188, 0.5999], ["H", "2i", 0.3959, 0.5302, 0.6926], ["H", "2i", 0.3939, 0.916, 0.457], ["H", "2i", 0.4533, 0.1354, 0.3152], ["Br", "2i", 0.228, 0.4345, 0.1947]], "relaxed_in": "r²SCAN+rVV10", "starting_structure": "a measured one from the Crystallography Open Database"}, "ground_state": {"method": "r²SCAN+rVV10", "program": "dft", "energy_above_hull_meV_per_atom": 161, "magnetic_order": "none"}, "notes_on_the_results": {"notes": ["By Löwdin's projections, Br's p orbital along the axis of Vzz holds 1.20 electrons, and the two across it 1.94 each on average. These counts move charge from anions to cations, so they compare only between sites with like neighbours, and to about 0.03 electron. In our tests such counts followed large changes of a gradient, but not always those of about 10%.", "The remaining notes are on the crystal's structure and ground state.", "Its volume ends 8% smaller than in the measured structure from which it began. The calculation leaves out thermal and zero-point expansion."]}, "run_times": {"this_property": ["r²SCAN+rVV10 single point with electric field gradients (64 atoms, 60 k-points): 23 s on 16 vCPUs (AMD EPYC).", "r²SCAN+rVV10 single point (64 atoms, 60 k-points): 50 s on 16 vCPUs (AMD EPYC).", "Together these used 19 vCPU-minutes."]}}